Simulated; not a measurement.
{"formula": "YSiS3", "space_group": "P2_1/c", "property": "band gap under pressure", "method": {"name": "r²SCAN, from cells of slightly less and more volume with the shape and atoms relaxed, at 0 K", "program": "dft", "known_error": "In our tests of r²SCAN on nine mostly stiff crystals without moments, the gap's dE/d ln V was on average 1.0 eV from the measured one and its dE/dP 7 meV per GPa, though a soft crystal's error per GPa can be many times that."}, "notes": ["The remaining notes are on the crystal's structure and ground state.", "The gap in r²SCAN is typically 20 to 30% too narrow, by our tests."], "caution": "Some of these results are doubtful; see the notes after them.", "structure": {"cell": {"a": 6.489, "b": 7.182, "c": 10.977, "beta": 123.32}, "sites": [["Y", "4e", 0.2095, 0.1255, 0.2532], ["Si", "4e", 0.148, 0.6059, 0.067], ["S", "4e", 0.0684, 0.1767, 0.9247], ["S", "4e", 0.2817, 0.6901, 0.9382], ["S", "4e", 0.4164, 0.0221, 0.765]], "relaxed_in": "r²SCAN", "starting_structure": "a calculated one from the Alexandria database"}, "values": {"gap_slope_with_pressure_meV_per_GPa": -30.1, "gap_slope_with_log_volume_eV": 1.56, "least_direct_gap_slope_with_log_volume_eV": 0.81, "hydrostatic_bulk_modulus_GPa": 51.7}, "ground_state": {"method": "r²SCAN", "program": "dft", "energy_above_hull_meV_per_atom": 32, "band_gap_eV": 2.44, "magnetic_order": "none"}, "notes_on_the_results": {"notes": ["With 2% less and more volume (steps of 0.02 in ln V), and the shape and atoms relaxed, the pressure changes by +1.11 and −0.96 GPa, which is a bulk modulus of 51.7 GPa. Each 1% of volume changes a by 0.30%, b by 0.07% and c by 0.57%, and the angles too.", "The r²SCAN gap changes by −33 meV when squeezed and by +29 meV when stretched, so dE/d ln V is 1.56 eV and dE/dP is −30.1 meV per GPa.", "The least direct gap changes by −18 meV when squeezed and by +14 meV when stretched, so its dE/d ln V is 0.81 eV and its dE/dP is −15.6 meV per GPa.", "A slope of under 1 eV in the volume is within the method's error, so even its sign is unsure."]}, "run_times": {"this_property": ["r²SCAN relaxation in a fixed cell, 9 runs (20 atoms, 96 k-points): from 12 s (3 steps) to 25 s (6 steps) on 16 vCPUs (AMD EPYC), summing to 2.6 min.", "r²SCAN single point with band energies, 3 runs (20 atoms, 24 k-points, bands at 36 k-points): 7 to 8 s each on 16 vCPUs, summing to 23 s.", "Together these used 48 vCPU-minutes."]}}